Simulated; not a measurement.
{"fragment": "SiClI3", "formula": "SiClI3", "face": "δ-Ni₂Si(100)", "about": "Part of a network of reactions for the thermal atomic layer deposition of Ni2Si on itself. The slab was cut from the crystal at rev-vdW-DF2's lattice (a = 5.016, b = 3.715, c = 7.040 Å), and is 6.9 Å thick, with its lowest 44% of atoms held and Ni outermost. In rev-vdW-DF2 it had the lowest surface energy, by only 1 to 3%, of 57 endings of 9 low-index faces that aren't polar, each in its smallest cell, at chemical potentials midway between those of the film's equilibria with its two neighbouring solids. In rev-vdW-DF2's tests of this slab with Cl, CO and an adatom, a finer k-mesh than the energies' moved an energy of adsorption by up to 0.007 eV (0.5%), a wider cell (where the site was the same) by 0.009 eV (0.7%), and more held layers by 0.07 eV (5.0%), where the percentages are of those energies' mean size. The film is taken to be this form of the crystal, though it may grow in another, or be amorphous.", "method": "Plane-wave PAW DFT. rev-vdW-DF2 made the structures and vibrations, from starts that learned potentials proposed, and r²SCAN+rVV10, optB88-vdW and RPBE are single points on those structures. optB88-vdW is close kin to rev-vdW-DF2, so their agreement shows little, and RPBE has no dispersion, so it binds large fragments too weakly. A star marks what is adsorbed. Each fragment is alone in its cell on a clean face, where a film that grows is crowded and rough. Energies are electronic, with no zero-point energy unless they say so. The slab is Ni48Si24, with its lowest 32 atoms held, in a cell of 1.05 nm² by 25 Å, with a dipole correction. Its k-mesh is 2×2 shifted for structures and 3×3 for energies, which are extrapolated from a Gaussian smearing of 0.2 eV. Each energy had a search for lower electronic states. rev-vdW-DF2's also tested for a magnet, and the other methods have spin only where it found one. Free molecules and solids were relaxed in rev-vdW-DF2 too, in cells and meshes of their own, and each method has one cutoff for them and the slab. Atoms count as bonded within 1.22 times the sum of their covalent radii plus 0.1 Å, and hollows of different stacking aren't told apart. Wavenumbers are with the slab held still, so by the reduced mass the stretch of a bond to one of its atoms is too low, by up to about half where that atom is much the lighter.", "search": "The learned potential PET-MAD relaxed 112 starts, which were made by bringing the free molecule down onto the face, so a form that lies behind a barrier isn't among them. It then tried 96 changes to the lowest. Another learned potential relaxed 144 more starts. DFT relaxed 5 of the proposed structures.", "known_errors": ["Against 9 binding energies of H, O and small molecules on Ru, Rh and Ir, derived from measurements, the mean absolute error was 0.33 eV (29% of the mean size) in rev-vdW-DF2, 0.49 (43%) in r²SCAN+rVV10, 0.33 (29%) in optB88-vdW and 0.29 (25%) in RPBE. In rev-vdW-DF2, all of them were too strong. RPBE's error is mostly that of NH₃ and two alkanes, which it binds too weakly or not at all. In rev-vdW-DF2, 7 differences between them of over 0.2 eV (0.61 on average) were 25% off, and 100% had the right sign. So rev-vdW-DF2 missed our pass mark (0.2 eV and 25%, with differences under 50% off and 85% right in sign). Trends between faces are barely tested. No measured case had a halogen, a precursor or a large ligand, or was on Mo or a compound.", "A random 75 early fragments were searched again, about three times as hard and from another seed. In rev-vdW-DF2 that found a state over 0.1 eV lower (3% of a mean formation energy) in 6 of them, by at most 0.8 eV. The larger ones among them had had about 50 to 65 starts on PET-MAD, where later ones have 112."], "first_starts_that_became_something_else_on_PET-MAD": {"SiCl* + 3 I*": 1, "SiClI2* + I*": 1, "SiClI* + 2 I*": 1}, "adsorption_energy_eV": {"reaction": "SiClI3(g) → SiClI3*", "rev-vdW-DF2": -1.89, "r²SCAN+rVV10": -2.07, "optB88-vdW": -1.93, "RPBE": -0.55, "range": "1.52 eV, 94% of their mean size (0.18 eV without RPBE)", "signs": "agree"}, "formation_energy_eV": {"reaction": "HCl(g) + SiH4(g) + 3 HI(g) → SiClI3* + 4 H2(g)", "rev-vdW-DF2": -4.65, "r²SCAN+rVV10": -4.92, "optB88-vdW": -4.77, "RPBE": -2.95, "range": "1.97 eV, 46% of their mean size (0.27 eV without RPBE)", "signs": "agree"}, "desorption": {"about": "Whole, by detailed balance with an ideal gas, assuming that every collision sticks with no barrier, on 15 sites a nm². It may react sooner. The adsorbate's atoms vibrate harmonically on a rigid slab, with imaginary modes and those under 50 cm⁻¹ raised to that, which understates the entropy of what is loosely bound.", "°C": [200, 300, 400], "rev-vdW-DF2_zero_point_change_on_adsorbing_eV": 0.01, "free_energy_of_adsorption_at_10_Pa_eV": {"rev-vdW-DF2": [-0.52, -0.25, 0.02], "r²SCAN+rVV10": [-0.7, -0.42, -0.16], "optB88-vdW": [-0.56, -0.29, -0.02], "RPBE": [0.82, 1.09, 1.36]}, "log10_rate_constant_per_s": {"rev-vdW-DF2": [-2.0, 1.3, 3.6], "r²SCAN+rVV10": [-3.8, -0.2, 2.3], "optB88-vdW": [-2.4, 1.0, 3.3], "RPBE": [12.4, 13.2, 13.7], "range": [16.2, 13.4, 11.4], "range_without_RPBE": [1.8, 1.5, 1.3]}}, "in_rev-vdW-DF2": {"bonded": "I to 1 Ni (×2)", "bonds_to_the_slab_Å": {"I3–Ni(s)": [2.5], "I4–Ni(s)": [2.5]}, "own_bonds_Å": {"Cl1–Si2": 2.07, "Si2–I3": 2.54, "Si2–I4": 2.54, "Si2–I5": 2.47}, "bader_charge_e": 0.05, "bader_charges_e": {"Cl1": -0.71, "Si2": 1.57, "I3": -0.24, "I4": -0.24, "I5": -0.33}, "work_function_eV": {"clean": 4.95, "with_it": 4.51}, "d_band_centre_of_the_bonded_atoms_when_clean_eV": -1.33, "largest_move_of_a_slab_atom_Å": 0.11, "wavenumbers_cm-1": "15 22 24 34 58 62 85 85 99 113 116 153 326 356 521", "poses_and_their_eV_above_it_on_the_structures_mesh": [["I to 1 Ni (×2)", 0.0], ["I to 1 Ni (×3)", 0.02], ["I to 1 Ni (×2)", 0.1], ["Cl to 1 Ni; I to 1 Ni (×2)", 0.24]], "structure_Å": "Cl1 0.00 0.00 5.45; Si2 -0.01 -0.01 3.38; I3 -0.60 2.32 2.57; I4 2.35 -0.47 2.57; I5 -1.56 -1.65 2.38; Ni(s) -0.51 2.13 0.07; Ni(s) 2.16 -0.39 0.07"}, "doubts": ["Some of these results are doubtful; see the notes after them."], "notes_on_the_results": {"doubts": ["In DFT 1 of its 5 starts didn't stay whole, and the lowest of those became SiCl* + 3 I*, so this minimum may be a high and short-lived one, whose energy is no guide to how strongly the face binds it."]}, "run_times": ["a search for a fragment's poses with the learned potential PET-MAD (77 atoms): 836 s on 16 vCPUs (Intel Xeon).", "relaxations with a learned potential, and not DFT (77 atoms): 19 s on one shared H100.", "rev-vdW-DF2 relaxation of a slab, 6 runs (72 to 77 atoms): 23 to 320 s each on 16 vCPUs (AMD EPYC, Intel Xeon).", "rev-vdW-DF2 single point on a slab, with a search for lower electronic states, 4 runs (72 to 77 atoms): 17 to 340 s each on 16 vCPUs (AMD EPYC).", "r²SCAN+rVV10 single point on a slab, with a search for lower electronic states, 2 runs (72 to 77 atoms): 100 to 153 s each on 16 vCPUs (AMD EPYC).", "optB88-vdW single point on a slab, with a search for lower electronic states, 2 runs (72 to 77 atoms): 37 to 142 s each on 16 vCPUs (AMD EPYC, Intel Xeon).", "RPBE single point on a slab, with a search for lower electronic states, 2 runs (72 to 77 atoms): 30 to 36 s each on 16 vCPUs (AMD EPYC).", "rev-vdW-DF2 force constants of an adsorbate by finite differences in the DFT code (77 atoms): 480 s on 16 vCPUs (AMD EPYC)."]}